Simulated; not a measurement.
{"series": "Capture at the (0/-1) level of Hf_Si in β-Si₃N₄, alone and with a neighbouring defect", "what_changes": "the neighbour", "about": "These values are gathered from the members' own records, and the series may have further members that aren't given here. A pair of members is compared in the methods that have both. The methods disagree on it if two put it in opposite orders, each by more than any stated margin, and it's otherwise too close to tell if one is within that margin. Signs are counted likewise. A percentage is null where the mean size is within the margin. Agreement between methods doesn't show that they're right.", "quantities": [{"quantity": "the level above the valence band, in eV", "methods_and_checks": ["DFT, in supercells of 120 to 224 sites, with the screened hybrid HSE06, r²SCAN with 1/ε∞ of exact exchange (DD-r²SCAN), the middle-range hybrid HISS and plain r²SCAN. Each has its own band edges and its own curves, along the line between the two charges' minima. A small v is a vacancy. HSE06's levels passed their lab check, missing 55 measured ones, mostly in Si, Ge and GaN, by 0.13 eV on average (10% of the gap), while HISS's and r²SCAN's failed it. HSE06's differences within a host missed by 0.14 eV, nearly their own mean size, its only three in oxides were about 0.4 eV too shallow, and no gate oxide or silicon nitride was checked."], "members": [{"member": "Hf_Si", "DD-r²SCAN": 5.29, "HISS": 5.32, "r²SCAN": 4.07}, {"member": "Hf_Si–v_N", "note": "It lies on site 1 of N's 2 kinds (3 Si at a mean 1.73 Å in the crystal).", "DD-r²SCAN": 3.53, "HISS": 3.43, "r²SCAN": 2.39}, {"member": "Hf_Si–v_Si", "note": "Its own record has further notes. The search for starts, in HSE06 or r²SCAN, met a state well under its own lowest Hf_Si–v_Si(0), at this charge or another, in which the host had rearranged further or another defect had formed. That state wasn't taken as a start.", "HISS": 2.04}, {"member": "B_Si–Hf_Si", "DD-r²SCAN": 1.45, "HISS": 1.32, "r²SCAN": 0.42}, {"member": "C_N–Hf_Si", "note": "It lies on site 2 of N's 2 kinds (3 Si at a mean 1.74 Å in the crystal). Its own record has further notes.", "HISS": 2.36, "r²SCAN": 1.21}, {"member": "C_Si–Hf_Si", "DD-r²SCAN": 3.94, "HISS": 3.94, "r²SCAN": 2.82}, {"member": "Hf_Si–O_i", "note": "-1 is never the stable charge. Its own record has further notes.", "DD-r²SCAN": 3.09, "HISS": 3.25, "r²SCAN": 1.79}, {"member": "Hf_Si–Mg_Si", "note": "Its own record has further notes.", "HISS": 1.2, "r²SCAN": 0.02}, {"member": "Al_Si–Hf_Si", "note": "Its own record has further notes.", "DD-r²SCAN": 1.25, "HISS": 1.12, "r²SCAN": 0.24}, {"member": "Hf_Si–Si_N", "note": "It lies on site 2 of N's 2 kinds (3 Si at a mean 1.74 Å in the crystal). Its own record has further notes.", "DD-r²SCAN": 4.02, "HISS": 3.96, "r²SCAN": 2.8}, {"member": "Ge_Si–Hf_Si", "note": "-1 is never the stable charge. Its own record has further notes.", "DD-r²SCAN": 5.24, "HISS": 5.28, "r²SCAN": 4.03}, {"member": "Hf_Si–Hf_Si", "DD-r²SCAN": 4.66, "HISS": 4.66, "r²SCAN": 3.51}]}, {"quantity": "the mean of the two charges' relaxation energies, in eV", "methods_and_checks": ["DFT, in supercells of 120 to 224 sites, with the screened hybrid HSE06, r²SCAN with 1/ε∞ of exact exchange (DD-r²SCAN), the middle-range hybrid HISS and plain r²SCAN. Each has its own band edges and its own curves, along the line between the two charges' minima. A small v is a vacancy. These missed their lab check: 20 in HSE06, mostly in GaN, were too large by 0.17 eV on average (53% of their mean), as an offset and not a factor, though changes within a host were good to 28%."], "members": [{"member": "Hf_Si", "DD-r²SCAN": 1.06, "HISS": 1.03, "r²SCAN": 0.99}, {"member": "Hf_Si–v_N", "note": "It lies on site 1 of N's 2 kinds (3 Si at a mean 1.73 Å in the crystal).", "DD-r²SCAN": 0.8, "HISS": 0.82, "r²SCAN": 0.73}, {"member": "Hf_Si–v_Si", "note": "Its own record has further notes.", "DD-r²SCAN": 0.94, "HISS": 0.99, "r²SCAN": 0.67}, {"member": "B_Si–Hf_Si", "note": "r²SCAN's rests on an extended curve.", "DD-r²SCAN": 0.86, "HISS": 0.91, "r²SCAN": 0.6}, {"member": "C_N–Hf_Si", "note": "It lies on site 2 of N's 2 kinds (3 Si at a mean 1.74 Å in the crystal). Its own record has further notes.", "DD-r²SCAN": 0.82, "HISS": 0.85, "r²SCAN": 0.72}, {"member": "C_Si–Hf_Si", "DD-r²SCAN": 0.97, "HISS": 0.97, "r²SCAN": 0.88}, {"member": "Hf_Si–O_i", "note": "-1 is never the stable charge. Its own record has further notes.", "DD-r²SCAN": 2.97, "HISS": 3.06, "r²SCAN": 2.56}, {"member": "Hf_Si–Mg_Si", "note": "Its own record has further notes. DD-r²SCAN's rests on an extended curve. In HSE06 and r²SCAN the relaxation energy of Hf_Si–Mg_Si(0) is from a calculated point that the curves leave out, where the carrier has partly spread.", "DD-r²SCAN": 2.69, "HISS": 2.94}, {"member": "Al_Si–Hf_Si", "note": "Its own record has further notes. HSE06's and r²SCAN's rest on an extended curve.", "DD-r²SCAN": 0.85, "HISS": 0.91}, {"member": "Hf_Si–Si_N", "note": "It lies on site 2 of N's 2 kinds (3 Si at a mean 1.74 Å in the crystal). Its own record has further notes.", "DD-r²SCAN": 0.62, "HISS": 0.63, "r²SCAN": 0.58}, {"member": "Ge_Si–Hf_Si", "note": "-1 is never the stable charge. Its own record has further notes.", "DD-r²SCAN": 1.06, "HISS": 1.03, "r²SCAN": 0.99}, {"member": "Hf_Si–Hf_Si", "DD-r²SCAN": 1.03, "HISS": 1.04, "r²SCAN": 0.94}]}, {"quantity": "the classical barrier to capturing an electron, in eV, where the level is in the gap and the curves give one under 2.5", "methods_and_checks": ["DFT, in supercells of 120 to 224 sites, with the screened hybrid HSE06, r²SCAN with 1/ε∞ of exact exchange (DD-r²SCAN), the middle-range hybrid HISS and plain r²SCAN. Each has its own band edges and its own curves, along the line between the two charges' minima. A small v is a vacancy. These missed their lab check: half of 16 in HSE06 were 0.12 to 2.3 eV where the measured activation energy is under 0.09, so a high one doesn't show that the real capture is slow."], "members": [{"member": "Hf_Si", "HISS": 0.07, "r²SCAN": 0.0}, {"member": "Hf_Si–v_N", "note": "It lies on site 1 of N's 2 kinds (3 Si at a mean 1.73 Å in the crystal)."}, {"member": "Hf_Si–v_Si", "note": "Its own record has further notes. HSE06's is over 2.5."}, {"member": "B_Si–Hf_Si", "note": "HSE06's is over 2.5."}, {"member": "C_N–Hf_Si", "note": "It lies on site 2 of N's 2 kinds (3 Si at a mean 1.74 Å in the crystal). Its own record has further notes. HSE06's is over 2.5."}, {"member": "C_Si–Hf_Si"}, {"member": "Hf_Si–O_i", "note": "-1 is never the stable charge. Its own record has further notes. HSE06's, DD-r²SCAN's, HISS's and r²SCAN's rest on an extended curve.", "DD-r²SCAN": 0.04, "r²SCAN": 0.07}, {"member": "Hf_Si–Mg_Si", "note": "Its own record has further notes. HSE06's is not found, as the level stops moving. In HSE06 the carrier moves to other atoms on the way to the conduction band, and the curves follow it."}, {"member": "Al_Si–Hf_Si", "note": "Its own record has further notes. HSE06's is over 2.5."}, {"member": "Hf_Si–Si_N", "note": "It lies on site 2 of N's 2 kinds (3 Si at a mean 1.74 Å in the crystal). Its own record has further notes."}, {"member": "Ge_Si–Hf_Si", "note": "-1 is never the stable charge. Its own record has further notes.", "HISS": 0.08, "r²SCAN": 0.0}, {"member": "Hf_Si–Hf_Si", "note": "HSE06's, DD-r²SCAN's, HISS's and r²SCAN's rest on an extended curve."}]}, {"quantity": "the classical barrier to capturing a hole, in eV, where the level is in the gap and the curves give one under 2.5", "methods_and_checks": ["DFT, in supercells of 120 to 224 sites, with the screened hybrid HSE06, r²SCAN with 1/ε∞ of exact exchange (DD-r²SCAN), the middle-range hybrid HISS and plain r²SCAN. Each has its own band edges and its own curves, along the line between the two charges' minima. A small v is a vacancy. These missed their lab check: half of 16 in HSE06 were 0.12 to 2.3 eV where the measured activation energy is under 0.09, so a high one doesn't show that the real capture is slow."], "members": [{"member": "Hf_Si", "note": "HSE06's is over 2.5."}, {"member": "Hf_Si–v_N", "note": "It lies on site 1 of N's 2 kinds (3 Si at a mean 1.73 Å in the crystal)."}, {"member": "Hf_Si–v_Si", "note": "Its own record has further notes. HSE06's, DD-r²SCAN's, HISS's and r²SCAN's rest on an extended curve.", "r²SCAN": 0.06}, {"member": "B_Si–Hf_Si", "note": "HSE06's, DD-r²SCAN's, HISS's and r²SCAN's rest on an extended curve.", "HISS": 0.07, "r²SCAN": 0.0}, {"member": "C_N–Hf_Si", "note": "It lies on site 2 of N's 2 kinds (3 Si at a mean 1.74 Å in the crystal). Its own record has further notes. HSE06's and r²SCAN's rest on an extended curve."}, {"member": "C_Si–Hf_Si"}, {"member": "Hf_Si–O_i", "note": "-1 is never the stable charge. Its own record has further notes.", "DD-r²SCAN": 0.02, "HISS": 0.0, "r²SCAN": 0.03}, {"member": "Hf_Si–Mg_Si", "note": "Its own record has further notes. r²SCAN's rests on an extended curve."}, {"member": "Al_Si–Hf_Si", "note": "Its own record has further notes. HSE06's, DD-r²SCAN's, HISS's and r²SCAN's rest on an extended curve.", "DD-r²SCAN": 0.09, "HISS": 0.02, "r²SCAN": 0.04}, {"member": "Hf_Si–Si_N", "note": "It lies on site 2 of N's 2 kinds (3 Si at a mean 1.74 Å in the crystal). Its own record has further notes. HSE06's is over 2.5."}, {"member": "Ge_Si–Hf_Si", "note": "-1 is never the stable charge. Its own record has further notes. HSE06's is over 2.5."}, {"member": "Hf_Si–Hf_Si", "note": "HSE06's is over 2.5."}]}]}